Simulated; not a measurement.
{"formula": "MgMn2(BO3)2", "space_group": "R3", "property": "magnetocrystalline anisotropy and orbital moments", "method": {"name": "r²SCAN with spin–orbit coupling, in the projected form, by second variation, without the spins' canting", "program": "dft", "known_error": "On insulators with first-row d³ or high-spin d⁵ ions in our tests, it missed the measured anisotropy by up to 0.35 meV per magnetic atom. On eight of those in the DFT code, second variation missed by up to 0.13 meV, which was half of that crystal's measured value, and gave the wrong sign for one with a tiny anisotropy. r²SCAN has no unique form for spins that can tilt. On 60 random magnets with small cells, in the DFT code but with older PAW data and coarser k-meshes, the spin–orbit part in its multicollinear form, which we trust less, differed from the projected form's by a median of 21%, and had the other sign for 6."}, "notes": ["The anisotropy is for 0 K, and includes the dipolar energy. We haven't tested the orbital moments against measurements.", "The remaining notes are on the crystal's structure and ground state.", "In our tests on oxides of divalent Mn or Ni, the gap in r²SCAN with a U was mostly too narrow, by up to 1.8 eV.", "r²SCAN+U can choose the wrong magnetic order, or give one to a crystal that really has none."], "caution": "Some of these results are doubtful; see the notes after them.", "values": {"anisotropy_constant_MJ_per_m3": -0.23, "anisotropy_energy_meV_per_magnetic_atom": -0.079, "easy_plane_at_right_angles_to": "c", "direction_is_clear_of_the_known_error": false, "orbital_moments_μB": {"spins along c": {"Mn2": 0.002}, "spins along [1 0.85 0]": {"Mn2": 0.002}}}, "structure": {"cell": {"a": 4.849, "c": 16.235}, "sites": [["Mg", "3a", 0, 0, 0], ["Mn", "3a", 0, 0, 0.1891], ["Mn", "3a", 0, 0, 0.3767], ["B", "3a", 0, 0, 0.6059], ["B", "3a", 0, 0, 0.766], ["O", "9b", 0.0288, 0.6236, 0.4301], ["O", "9b", 0.0553, 0.373, 0.2746]], "relaxed_in": "r²SCAN+U (U = 1.7 eV on Mn)", "starting_structure": "a calculated one from the Materials Project"}, "ground_state": {"method": "r²SCAN+U", "program": "dft", "energy_above_hull_meV_per_atom": 37, "magnetic_order": "ferrimagnetic"}, "notes_on_the_results": {"notes": ["In the calculated order, spins are opposed in all of the Mn1–Mn2 pairs at 3.05 Å and in all at 3.67 Å. An element's sites are numbered as they come in the structure. The real crystal's pattern can be another.", "Spin–orbit coupling is added to the collinear state by second variation. In r²SCAN the spin moments within atomic spheres are Mn2 4.11, Mn1 −4.26 μB. This calculation leaves out the U, so its moments and gap differ from the ground state's. Without spin–orbit coupling, and on a rough k-mesh, the gap is about 2.9 eV.", "The spins come out lying in the plane at right angles to c. Along c they cost 0.079 meV per magnetic atom more, so K = −0.230 MJ/m³. In our tests on insulators semilocal functionals have missed by as much as this K, so which direction is easiest is in some doubt.", "In meV per magnetic atom, the energy along [1 0.85 0] less that along c is made of +0.008 from spin–orbit coupling in second variation and −0.087 from the dipolar fields between the atoms (without a sample's shape). Half the change in each element's spin–orbit energy is Mg +0.000, Mn +0.009, B +0.000, O −0.001. That splits what two elements cause together equally between them, and would add up to the first part if second order were exact.", "Orbital moments are means over a site's atoms, projected on orthogonalised (Löwdin) atomic orbitals, in second variation, and positive where parallel to the atom's spin.", "The dipolar part is summed over the spin density of the run without spin–orbit coupling. It leaves out each atom's field on itself, taking an atom to be all the points that lie nearest to it. With touching spheres as the atoms, it would be −0.089 meV per magnetic atom, in place of −0.087.", "In its projected form, r²SCAN sees the spin density only along the direction that is being tested, so a tilt of the spins away from that direction has no exchange field. Symmetry lets the spins cant when they lie along some of these directions. The projected form leaves out the energy of that canting, which can exceed the whole anisotropy, and reverse its sign. Second variation in the multicollinear form, which includes canting but can also give an ion a false anisotropy, above all one of spin ½, would make the whole energy along [1 0.85 0] less that along c −0.078 meV per magnetic atom, in place of −0.079.", "The finest k-mesh has 800 points, with a smearing of 0.05 eV. The directions are compared by their free energies at that smearing. The PAW data and the cutoff, of 594 eV, are the defaults of the DFT code.", "The remaining notes are on the crystal's structure and ground state.", "The crystal's relaxation moved far from the starting structure.", "The crystal's relaxation began in space group P1 with 11 atoms in the primitive cell, and ended within 0.03 Å of the higher symmetry of space group R3."]}, "run_times": {"this_property": ["r²SCAN single point (11 atoms, 100 k-points, spin-polarised): 21 s on 4 vCPUs (Intel Xeon).", "NumPy and SciPy, dipolar sum over the spin density: 6 s on 4 vCPUs (Intel Xeon).", "r²SCAN single point with force-theorem magnetic anisotropy, continued from the converged state, 2 runs (11 atoms, 100 k-points, 800-point k-mesh for the non-self-consistent bands, spin-polarised): 3.5 to 4.5 min each on 4 vCPUs (Intel Xeon).", "Together these used 34 vCPU-minutes."]}}